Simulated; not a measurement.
{"formula": "AgAlO2", "space_group": "R-3m", "property": "band gap", "method": {"name": "HSE06, without phonons or spin–orbit coupling, but for the values that name the coupling", "program": "dft", "known_error": "In our tests on 80 compounds of Cu or Ag, HSE06 missed the measured gap by 0.35 eV on average, and was usually too narrow."}, "notes": ["HSE06's band edges were sought on its k-mesh, at points where the ground state's bands lie at or near their edges, and where its own levels pointed to a narrower gap. So a place that symmetry doesn't fix is usually taken from those bands, and is only rough.", "Coordinates of k are in the reciprocal axes of the conventional cell."], "values": {"band_gap_eV": 2.8, "gap_type": "indirect", "valence_top_at": "near k = (0.09, 0.45, 1)", "conduction_bottom_at": "Γ", "least_direct_gap_eV": 4.16, "least_direct_gap_at": "near k = (0.43, 0, 1.29)", "band_gap_with_spin_orbit_eV": 2.79}, "measured": ["Measured: band gap 3.2 eV (3-layer polytype, powder, diffuse reflectance).", "Measured: optical gap 3.6 eV (powder, diffuse reflectance)."], "structure": {"cell": {"a": 2.88, "c": 18.39}, "sites": [["Ag", "3a", 0, 0, 0], ["Al", "3b", 0, 0, 0.5], ["O", "6c", 0, 0, 0.1148]], "relaxed_in": "r²SCAN", "starting_structure": "a calculated one from the Materials Cloud three-dimensional crystals database, as copied in the data set Massive Atomic Diversity"}, "ground_state": {"method": "r²SCAN", "program": "dft", "energy_above_hull_meV_per_atom": 0, "band_gap_eV": 1.86, "magnetic_order": "none"}, "notes_on_the_results": {"notes": ["The gap with spin–orbit coupling is HSE06's, less the 0.01 eV that the coupling takes from the gap in r²SCAN on this structure."]}, "run_times": {"this_property": ["HSE06 single point with band energies (4 atoms, 256 k-points, bands at 2 k-points): 12 s on 16 vCPUs (AMD EPYC).", "r²SCAN+SOC single point with band energies (4 atoms, 256 k-points, with a search for the band edges): 11 s on 4 vCPUs (AMD EPYC).", "Together these used 3.9 vCPU-minutes.", "Of these, the runs added for a study of the band edges with spin–orbit coupling used 44 vCPU-seconds."]}}